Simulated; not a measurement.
{"formula": "CrSeI", "space_group": "Cmcm", "property": "magnetic ground state among collinear orders", "method": {"name": "r²SCAN+rVV10", "program": "dft", "known_error": "On insulators without a U in our tests, it told rightly whether a magnet has a net moment or is an antiferromagnet in 124 of 135, missed measured ordered moments by 0.4 μB on average, and gave an order to 9 of 22 that really have none. Its competing phases and elements may have used any of our builds. Put on one zero, their energies agreed within 0.13 meV per atom in nine of ten, but about one magnetic run in fifty ended in another state."}, "notes": ["The moments are spins alone, and a site's is that within a sphere whose radius is about 0.4 of its atom's shortest bond.", "The values with spin–orbit coupling rest on a further run, with no atom moved and the spins started along c. All the others leave it out.", "The ground state's two gaps alone don't show whether spin–orbit coupling has inverted the bands.", "Without a U, the gap in r²SCAN+rVV10 of a compound with moments on an open d shell can be several times too narrow.", "With spin–orbit coupling a gap in r²SCAN+rVV10 is usually too narrow, unless the bands are inverted, so it needn't be nearer the real one than the gap without."], "caution": "Some of these results are doubtful; see the notes after them.", "structure": {"cell": {"a": 3.763, "b": 18.777, "c": 4.991}, "sites": [["Cr", "4c", 0, 0.1934, 0.25], ["Se", "4c", 0, 0.7833, 0.25], ["I", "4c", 0, 0.5891, 0.25]], "relaxed_in": "r²SCAN+rVV10", "starting_structure": "a calculated one from the Alexandria database"}, "values": {"magnetic_order": "ferromagnetic", "kind_of_order_is_decided_in_this_method": false, "net_moment_μB_per_formula_unit": 3.0, "magnetisation_T": 0.4, "site_moments_μB": {"Cr": 2.93, "Se": -0.15, "I": -0.03}, "with_spin_orbit": {"sizes_of_spin_moments_μB": {"Cr": 2.93, "Se": 0.15}, "net_spin_moment_μB_per_formula_unit": 3.0}, "without_it_on_the_same_k_points": {"sizes_of_spin_moments_μB": {"Cr": 2.93, "Se": 0.15}, "net_spin_moment_μB_per_formula_unit": 3.0}, "list_of_orders": [{"order": "parallel spins", "energy_meV_per_magnetic_atom": 0}, {"order": "spins opposed in none of the Cr–Cr pairs at 3.76 Å, none at 3.78 Å, none at 4.99 Å and all at 7.68 Å", "energy_meV_per_magnetic_atom": 0.2}, {"order": "spins opposed in none of the Cr–Cr pairs at 3.76 Å, 1/4 at 3.78 Å, half at 4.99 Å and 3/4 at 7.68 Å", "energy_meV_per_magnetic_atom": 25}, {"order": "spins opposed in none of the Cr–Cr pairs at 3.76 Å, half at 3.78 Å, all at 4.99 Å and half at 7.68 Å", "energy_meV_per_magnetic_atom": 45}]}, "ground_state": {"method": "r²SCAN+rVV10", "program": "dft", "energy_above_hull_meV_per_atom": 21}, "notes_on_the_results": {"notes": ["By their coarse meshes of k-points, the list's energies can be several meV off.", "Another structure of this formula, one from Alexandria in space group Pmmn, lies 16 meV per atom below the crystal.", "The magnetic order is undecided, since the lowest states are too close to rank with confidence. One of them has opposed spins and no net moment, and the values are for another. The pairs that Se bridges at over 140° are Cr–Se–Cr at 4.99 Å (160°).", "This is the lowest state found from ten collinear starts. The list's distances and energies, per Cr, are from rougher runs with fewer k-points, on the structure relaxed from parallel spins. With the full k-points, and relaxed only where that promised a gain, the best other state lies 0.2 meV per Cr higher. The gap depends on the order: in r²SCAN+rVV10 and on the same k-points, another state, with opposed spins and no net moment, has a gap that is 0.07 eV wider. The list leaves out further states, from +55 up."]}}